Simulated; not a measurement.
{"formula": "K2NdP2S7", "space_group": "P2_1/c", "property": "Bader charges", "method": {"name": "r²SCAN+rVV10, with Bader's analysis of the density", "program": "our DFT code", "known_error": "In our tests on ten compounds of lanthanides with 4f in the core, our DFT code's charge on the lanthanide was 0.03 to 0.08 e higher than VASP's, and no other element's differed by more."}, "notes": ["Sites are numbered by element in the order of the structure's list, and are given only where an element's atoms differ by 0.05 e or more.", "A Bader charge is not an oxidation state: in a salt it's usually smaller, and in an alloy it also counts how the atoms share the space.", "Our own script averages the atoms' charges, and gives any maximum of the density on a bond between two like atoms of a non-metal or metalloid to those atoms.", "The remaining notes are on the crystal's structure and ground state.", "Nd is calculated as trivalent, with its 4f electrons held in the core, so their moment and levels are left out. Its PAW file is pslibrary's, regenerated with an added f projector that was set by agreement with VASP.", "The gap in r²SCAN+rVV10 is usually too narrow, but the 4f levels that are left out, above all Pr's and Tb's, can really lie inside a wide gap, and make the real one narrower still."], "caution": "The crystal's structure or ground state is in some doubt; see the notes after the results.", "structure": {"cell": {"a": 8.94, "b": 6.816, "c": 20.722, "beta": 107.63}, "sites": [["K", "4e", 0.1599, 0.0277, 0.3092], ["K", "4e", 0.2497, 0.5068, 0.4918], ["Nd", "4e", 0.339, 0.0295, 0.6506], ["P", "4e", 0.0411, 0.0081, 0.455], ["P", "4e", 0.4283, 0.5137, 0.3315], ["S", "4e", 0.041, 0.2396, 0.5991], ["S", "4e", 0.0688, 0.7439, 0.0986], ["S", "4e", 0.2111, 0.0112, 0.7622], ["S", "4e", 0.2745, 0.0302, 0.4936], ["S", "4e", 0.4131, 0.072, 0.2204], ["S", "4e", 0.4345, 0.7446, 0.394], ["S", "4e", 0.4803, 0.2273, 0.8918]], "relaxed_in": "r²SCAN+rVV10", "starting_structure": "a measured one from the Crystallography Open Database"}, "values": {"mean_charges_e": {"K": 0.85, "Nd": 1.98, "P": 1.52, "S": -0.96}, "charges_of_unlike_sites_e": {"P1": 1.39, "P2": 1.66}, "mean_basin_volumes_Å3": {"K": 21.8, "Nd": 19.0, "P": 10.1, "S": 31.0}}, "ground_state": {"method": "r²SCAN+rVV10", "program": "our DFT code", "energy_above_hull_meV_per_atom": 0, "magnetic_order_without_4f_moments": "none"}, "notes_on_the_results": {"notes": ["The remaining notes are on the crystal's structure and ground state.", "Learned potentials relaxed some other structures of this formula and put them higher, and DFT didn't calculate them, so one may still be lower."]}, "run_times": {"this_property": ["Our DFT code, r²SCAN+rVV10 single point with Bader charges (48 atoms, 40 k-points): 64 s on 16 vCPUs (AMD EPYC)."]}}